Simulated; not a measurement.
{"formula": "PaGeMoO6", "space_group": "P-31c", "property": "Bader charges", "method": {"name": "r²SCAN+U (U = 2.7 eV on Mo), with Bader's analysis of the density", "program": "our DFT code", "known_error": "In our tests on over 100 crystals, our DFT code's and VASP's mean charges of an element differed by 0.01 e in the median, and by about 0.3 e at most, in perchlorates, where our DFT code's match a calculation with all the electrons."}, "notes": ["A Bader charge is not an oxidation state: in a salt it's usually smaller, and in an alloy it also counts how the atoms share the space.", "Our own script averages the atoms' charges, and gives any maximum of the density on a bond between two like atoms of a non-metal or metalloid to those atoms.", "The values leave out spin–orbit coupling.", "The remaining notes are on the crystal's structure and ground state.", "Few compounds of Pa have been made, so a missing competing phase is likelier than usual.", "In r²SCAN+U, our DFT code puts Mo₂O₃, of which our lists have no measured sample, 0.2 eV per Mo below a mixture of Mo and MoO₂, with the metal at its fitted energy. VASP, whose U acts on other orbitals, puts it 0.1 eV above. So the energy of a reaction in which trivalent Mo changes its valence is unsure by a few tenths of an eV per Mo, which can bear on the energy above the hull.", "The gap in r²SCAN+U may be too narrow, but a U on Mo or W can also open a gap in a crystal that is really a metal.", "r²SCAN+U can choose the wrong magnetic order, or give one to a crystal that really has none."], "values": {"mean_charges_e": {"Pa": 2.98, "Ge": 2.51, "Mo": 2.06, "O": -1.26}, "mean_basin_volumes_Å3": {"Pa": 15.6, "Ge": 6.2, "Mo": 13.1, "O": 12.2}}, "structure": {"cell": {"a": 5.336, "c": 8.78}, "sites": [["Pa", "2c", "1/3", "2/3", 0.25], ["Ge", "2d", "2/3", "1/3", 0.25], ["Mo", "2b", 0, 0, 0], ["O", "12i", 0.0393, 0.3623, 0.6308]], "relaxed_in": "r²SCAN+U (U = 2.7 eV on Mo)", "starting_structure": "a calculated one from the Alexandria database"}, "ground_state": {"method": "r²SCAN+U", "program": "our DFT code", "energy_above_hull_meV_per_atom": 147, "magnetic_order": "antiferromagnetic"}, "run_times": {"this_property": ["Our DFT code, r²SCAN+U single point with Bader charges (36 atoms, 96 k-points, spin-polarised): 52 s on 16 vCPUs (Intel Xeon)."]}}